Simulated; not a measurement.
{"formula": "Sm2Ru3Si5", "space_group": "P4/mnc", "property": "plasma frequency and Fermi velocity", "method": {"name": "r²SCAN", "program": "Our DFT code and BoltzTraP2 26.3.1", "known_error": "In our tests on 28 metals, its plasma frequencies missed the measured ones by 13% in the median and were mostly too high, most of all in the magnets Fe and FeSn, at 1.7 and 2.6 times the measured."}, "notes": ["BoltzTraP2 interpolated the bands from 588 irreducible k-points. The sums over the Fermi surface are at 300 K, without spin–orbit coupling. The plasma frequency is Drude's, unscreened. All electrons are taken to have one mean free path λ, which isn't calculated. Correlations that make electrons heavier are left out.", "The remaining notes are on the crystal's structure and ground state.", "Sm is calculated as trivalent, with its 4f electrons held in the core, so their moment and levels are left out. Its PAW file is pslibrary's, regenerated with an added f projector that was set by agreement with VASP."], "caution": "The crystal's structure or ground state is in some doubt; see the notes after the results.", "structure": {"cell": {"a": 10.748, "c": 5.703}, "sites": [["Sm", "8h", 0.0721, 0.2346, 0], ["Ru", "4d", 0, 0.5, 0.25], ["Ru", "8h", 0.3535, 0.6247, 0], ["Si", "4e", 0, 0, 0.2714], ["Si", "8g", 0.1725, 0.6725, 0.25], ["Si", "8h", 0.179, 0.4783, 0]], "relaxed_in": "r²SCAN", "starting_structure": "a calculated one from the Materials Project"}, "values": {"plasma_frequency_eV": 1.55, "rms_fermi_velocity_1e5_m_per_s": 2.56, "resistivity_times_mean_free_path_1e-16_ohm_m2": 55.6, "lowest_plasma_frequency_eV": 1.42, "highest_plasma_frequency_eV": 1.77, "resistivity_times_mean_free_path_along_best_axis_1e-16_ohm_m2": 44.0, "resistivity_times_mean_free_path_along_worst_axis_1e-16_ohm_m2": 64.0}, "ground_state": {"method": "r²SCAN", "program": "our DFT code", "energy_above_hull_meV_per_atom": 0, "magnetic_order_without_4f_moments": "none"}, "notes_on_the_results": {"notes": ["The plasma frequency is 1.42 eV in the ab plane and 1.77 along c, with a root mean square of 1.55. On their own k-mesh, these sums have 0.23 states per eV and atom at the Fermi level.", "The resistivity times λ is 64.0 × 10⁻¹⁶ Ω m² in the ab plane and 44.0 along c, with a harmonic mean of 55.6.", "The remaining notes are on the crystal's structure and ground state.", "Learned potentials relaxed some other structures of this formula and put them higher, and DFT didn't calculate them, so one may still be lower."]}, "run_times": {"this_property": ["Our DFT code, r²SCAN single point with band energies, 10 runs (40 atoms, 72 k-points): from 17 s (bands at 21 k-points) to 2.7 min (bands at 320 k-points) on 16 vCPUs (AMD EPYC), summing to 16 min.", "BoltzTraP2, band interpolation and Boltzmann transport, 5 runs (40 atoms, 10 bands): from 2 s (21 irreducible k-points) to 5 s (588 irreducible k-points) on 4 vCPUs (Intel Xeon), summing to 17 s.", "Together these used 4.3 vCPU-hours."]}}